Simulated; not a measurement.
{"formula": "Al11O15N", "space_group": "P1", "property": "infrared spectrum", "method": {"name": "r²SCAN, from the harmonic vibrations at Γ and the Born charges", "program": "dft", "known_error": "In our tests of r²SCAN on 200 measured infrared and Raman lines of 41 crystals, half of the frequencies were within 1.6% and nine in ten within 7%, soft ones worst, but no intensity was compared with a measurement."}, "notes": ["By symmetry, the optical modes are 78A, seen in both Raman and infrared spectra.", "Only a few kinds of bond are examined in naming a mode's motion, so it may also stretch others.", "The lines are at their harmonic, transverse frequencies. Stability away from Γ wasn't calculated. Intensities are areas, averaged over directions and for a mole of the formula as it's written. A relative one has the largest as 100. Only the main shares of the kinetic energy are given.", "The remaining notes are on the crystal's structure and ground state.", "The gap in r²SCAN is typically 20 to 30% too narrow, by our tests."], "caution": "Some of these results are doubtful; see the notes after them.", "structure": {"cell": {"a": 5.58, "b": 5.642, "c": 7.872, "alpha": 89.85, "beta": 88.84, "gamma": 89.77}, "sites": [["Al", "1a", 0, 0, 0], ["Al", "1a", 0.0009, 0.4875, 0.0002], ["Al", "1a", 0.0145, 0.2455, 0.6168], ["Al", "1a", 0.0311, 0.7396, 0.3555], ["Al", "1a", 0.2668, 0.2421, 0.2382], ["Al", "1a", 0.2721, 0.7498, 0.7372], ["Al", "1a", 0.5007, 0.745, 0.1191], ["Al", "1a", 0.5196, 0.236, 0.8568], ["Al", "1a", 0.5343, 0.002, 0.4844], ["Al", "1a", 0.5328, 0.4884, 0.4743], ["Al", "1a", 0.7596, 0.7499, 0.738], ["O", "1a", 0.0163, 0.9745, 0.7453], ["O", "1a", 0.0171, 0.5157, 0.7461], ["O", "1a", 0.035, 0.4869, 0.2278], ["O", "1a", 0.0365, 0.9951, 0.2283], ["O", "1a", 0.242, 0.7405, 0.978], ["O", "1a", 0.2484, 0.2436, 0.9927], ["O", "1a", 0.2812, 0.2465, 0.4818], ["O", "1a", 0.283, 0.7342, 0.4968], ["O", "1a", 0.497, 0.4889, 0.245], ["O", "1a", 0.4975, 0.9958, 0.2508], ["O", "1a", 0.5161, 0.5079, 0.7297], ["O", "1a", 0.7531, 0.2488, 0.4987], ["O", "1a", 0.7619, 0.7383, 0.4896], ["O", "1a", 0.7754, 0.7425, 0.9853], ["O", "1a", 0.7877, 0.2458, 0.972], ["N", "1a", 0.5149, 0.9737, 0.727]], "relaxed_in": "r²SCAN", "starting_structure": "a calculated one from the Materials Project"}, "values": {"infrared_active_lines": 78, "strongest_line_cm-1": 510, "its_intensity_km_per_mol": 1410, "total_intensity_km_per_mol": 21783, "highest_polar_longitudinal_frequency_cm-1": 981, "lines": [{"frequency_cm-1": 208, "symmetry": "A", "relative_intensity": 0, "raman_active": true, "kinetic_energy": "Al 52%, O 48%"}, {"frequency_cm-1": 220, "symmetry": "A", "relative_intensity": 0, "raman_active": true, "kinetic_energy": "Al 66%, O 34%"}, {"frequency_cm-1": 226, "symmetry": "A", "relative_intensity": 0, "raman_active": true, "kinetic_energy": "Al 69%, O 29%"}, {"frequency_cm-1": 233, "symmetry": "A", "relative_intensity": 3, "raman_active": true, "kinetic_energy": "Al 57%, O 40%"}, {"frequency_cm-1": 247, "symmetry": "A", "relative_intensity": 0, "raman_active": true, "kinetic_energy": "O 51%, Al 49%"}, {"frequency_cm-1": 259, "symmetry": "A", "relative_intensity": 3, "raman_active": true, "kinetic_energy": "Al 76%, O 23%"}, {"frequency_cm-1": 262, "symmetry": "A", "relative_intensity": 4, "raman_active": true, "kinetic_energy": "Al 72%, O 26%"}, {"frequency_cm-1": 274, "symmetry": "A", "relative_intensity": 0, "raman_active": true, "kinetic_energy": "Al 75%, O 19%"}, {"frequency_cm-1": 282, "symmetry": "A", "relative_intensity": 0, "raman_active": true, "kinetic_energy": "Al 71%, O 29%"}, {"frequency_cm-1": 286, "symmetry": "A", "relative_intensity": 0, "raman_active": true, "kinetic_energy": "Al 62%, O 38%"}, {"frequency_cm-1": 298, "symmetry": "A", "relative_intensity": 8, "raman_active": true, "kinetic_energy": "Al 51%, O 49%"}, {"frequency_cm-1": 306, "symmetry": "A", "relative_intensity": 2, "raman_active": true, "kinetic_energy": "Al 62%, O 36%"}, {"frequency_cm-1": 313, "symmetry": "A", "relative_intensity": 5, "raman_active": true, "kinetic_energy": "O 52%, Al 48%"}, {"frequency_cm-1": 320, "symmetry": "A", "relative_intensity": 33, "raman_active": true, "kinetic_energy": "Al 58%, O 42%"}, {"frequency_cm-1": 323, "symmetry": "A", "relative_intensity": 16, "raman_active": true, "kinetic_energy": "Al 51%, O 47%"}, {"frequency_cm-1": 330, "symmetry": "A", "relative_intensity": 16, "raman_active": true, "kinetic_energy": "Al 62%, O 37%"}, {"frequency_cm-1": 334, "symmetry": "A", "relative_intensity": 7, "raman_active": true, "kinetic_energy": "O 50%, Al 50%"}, {"frequency_cm-1": 347, "symmetry": "A", "relative_intensity": 1, "raman_active": true, "kinetic_energy": "Al 54%, O 43%"}, {"frequency_cm-1": 350, "symmetry": "A", "relative_intensity": 8, "raman_active": true, "kinetic_energy": "Al 57%, O 41%"}, {"frequency_cm-1": 354, "symmetry": "A", "relative_intensity": 3, "raman_active": true, "kinetic_energy": "Al 53%, O 45%"}, {"frequency_cm-1": 358, "symmetry": "A", "relative_intensity": 6, "raman_active": true, "kinetic_energy": "Al 62%, O 37%"}, {"frequency_cm-1": 365, "symmetry": "A", "relative_intensity": 0, "raman_active": true, "kinetic_energy": "O 64%, Al 35%"}, {"frequency_cm-1": 366, "symmetry": "A", "relative_intensity": 0, "raman_active": true, "kinetic_energy": "Al 75%, O 24%"}, {"frequency_cm-1": 377, "symmetry": "A", "relative_intensity": 5, "raman_active": true, "kinetic_energy": "O 60%, Al 39%"}, {"frequency_cm-1": 380, "symmetry": "A", "relative_intensity": 5, "raman_active": true, "kinetic_energy": "O 60%, Al 40%"}, {"frequency_cm-1": 389, "symmetry": "A", "relative_intensity": 15, "raman_active": true, "kinetic_energy": "O 73%, Al 22%"}, {"frequency_cm-1": 397, "symmetry": "A", "relative_intensity": 4, "raman_active": true, "kinetic_energy": "O 73%, Al 26%"}, {"frequency_cm-1": 399, "symmetry": "A", "relative_intensity": 1, "raman_active": true, "kinetic_energy": "O 75%, Al 25%"}, {"frequency_cm-1": 406, "symmetry": "A", "relative_intensity": 46, "raman_active": true, "kinetic_energy": "O 62%, Al 36%"}, {"frequency_cm-1": 410, "symmetry": "A", "relative_intensity": 0, "raman_active": true, "kinetic_energy": "O 61%, Al 38%"}, {"frequency_cm-1": 414, "symmetry": "A", "relative_intensity": 2, "raman_active": true, "kinetic_energy": "Al 59%, O 40%"}, {"frequency_cm-1": 425, "symmetry": "A", "relative_intensity": 17, "raman_active": true, "kinetic_energy": "O 76%, Al 22%"}, {"frequency_cm-1": 448, "symmetry": "A", "relative_intensity": 6, "raman_active": true, "kinetic_energy": "O 76%, Al 24%"}, {"frequency_cm-1": 458, "symmetry": "A", "relative_intensity": 86, "raman_active": true, "kinetic_energy": "O 71%, Al 24%", "motion": "stretches Al–O"}, {"frequency_cm-1": 466, "symmetry": "A", "relative_intensity": 75, "raman_active": true, "kinetic_energy": "O 60%, Al 39%"}, {"frequency_cm-1": 474, "symmetry": "A", "relative_intensity": 56, "raman_active": true, "kinetic_energy": "O 67%, Al 32%", "motion": "stretches Al–O"}, {"frequency_cm-1": 477, "symmetry": "A", "relative_intensity": 2, "raman_active": true, "kinetic_energy": "O 65%, Al 33%"}, {"frequency_cm-1": 489, "symmetry": "A", "relative_intensity": 55, "raman_active": true, "kinetic_energy": "O 66%, Al 34%"}, {"frequency_cm-1": 500, "symmetry": "A", "relative_intensity": 55, "raman_active": true, "kinetic_energy": "O 60%, Al 40%", "motion": "stretches Al–O"}, {"frequency_cm-1": 503, "symmetry": "A", "relative_intensity": 24, "raman_active": true, "kinetic_energy": "O 72%, Al 28%", "motion": "stretches Al–O"}, {"frequency_cm-1": 510, "symmetry": "A", "relative_intensity": 100, "raman_active": true, "kinetic_energy": "O 65%, Al 34%", "motion": "stretches Al–O"}, {"frequency_cm-1": 521, "symmetry": "A", "relative_intensity": 11, "raman_active": true, "kinetic_energy": "O 64%, Al 35%"}, {"frequency_cm-1": 526, "symmetry": "A", "relative_intensity": 94, "raman_active": true, "kinetic_energy": "O 56%, Al 44%", "motion": "stretches Al–O"}, {"frequency_cm-1": 533, "symmetry": "A", "relative_intensity": 24, "raman_active": true, "kinetic_energy": "O 57%, Al 41%", "motion": "stretches Al–O"}, {"frequency_cm-1": 535, "symmetry": "A", "relative_intensity": 58, "raman_active": true, "kinetic_energy": "O 58%, Al 41%"}, {"frequency_cm-1": 551, "symmetry": "A", "relative_intensity": 42, "raman_active": true, "kinetic_energy": "O 64%, Al 34%", "motion": "stretches Al–O"}, {"frequency_cm-1": 562, "symmetry": "A", "relative_intensity": 22, "raman_active": true, "kinetic_energy": "O 67%, Al 28%"}, {"frequency_cm-1": 569, "symmetry": "A", "relative_intensity": 13, "raman_active": true, "kinetic_energy": "O 73%, Al 25%", "motion": "stretches Al–O"}, {"frequency_cm-1": 578, "symmetry": "A", "relative_intensity": 9, "raman_active": true, "kinetic_energy": "O 57%, Al 43%", "motion": "stretches Al–O"}, {"frequency_cm-1": 586, "symmetry": "A", "relative_intensity": 13, "raman_active": true, "kinetic_energy": "O 68%, Al 31%"}, {"frequency_cm-1": 591, "symmetry": "A", "relative_intensity": 10, "raman_active": true, "kinetic_energy": "Al 54%, O 45%"}, {"frequency_cm-1": 605, "symmetry": "A", "relative_intensity": 26, "raman_active": true, "kinetic_energy": "O 77%, Al 22%", "motion": "stretches Al–O"}, {"frequency_cm-1": 614, "symmetry": "A", "relative_intensity": 13, "raman_active": true, "kinetic_energy": "O 68%, Al 32%", "motion": "stretches Al–O"}, {"frequency_cm-1": 615, "symmetry": "A", "relative_intensity": 17, "raman_active": true, "kinetic_energy": "O 69%, Al 29%", "motion": "stretches Al–O"}, {"frequency_cm-1": 625, "symmetry": "A", "relative_intensity": 3, "raman_active": true, "kinetic_energy": "O 66%, Al 31%", "motion": "stretches Al–O"}, {"frequency_cm-1": 632, "symmetry": "A", "relative_intensity": 33, "raman_active": true, "kinetic_energy": "Al 63%, O 35%", "motion": "stretches Al–O"}, {"frequency_cm-1": 637, "symmetry": "A", "relative_intensity": 40, "raman_active": true, "kinetic_energy": "Al 59%, O 40%", "motion": "stretches Al–O"}, {"frequency_cm-1": 639, "symmetry": "A", "relative_intensity": 24, "raman_active": true, "kinetic_energy": "Al 50%, O 50%"}, {"frequency_cm-1": 647, "symmetry": "A", "relative_intensity": 28, "raman_active": true, "kinetic_energy": "O 60%, Al 38%", "motion": "stretches Al–O"}, {"frequency_cm-1": 650, "symmetry": "A", "relative_intensity": 85, "raman_active": true, "kinetic_energy": "O 75%, Al 23%", "motion": "stretches Al–O"}, {"frequency_cm-1": 655, "symmetry": "A", "relative_intensity": 2, "raman_active": true, "kinetic_energy": "O 63%, Al 34%", "motion": "stretches Al–O"}, {"frequency_cm-1": 659, "symmetry": "A", "relative_intensity": 11, "raman_active": true, "kinetic_energy": "Al 53%, O 44%", "motion": "stretches Al–O"}, {"frequency_cm-1": 663, "symmetry": "A", "relative_intensity": 27, "raman_active": true, "kinetic_energy": "O 61%, Al 37%", "motion": "stretches Al–O"}, {"frequency_cm-1": 674, "symmetry": "A", "relative_intensity": 8, "raman_active": true, "kinetic_energy": "O 72%, Al 26%", "motion": "stretches Al–O"}, {"frequency_cm-1": 683, "symmetry": "A", "relative_intensity": 25, "raman_active": true, "kinetic_energy": "O 67%, Al 31%", "motion": "stretches Al–O"}, {"frequency_cm-1": 692, "symmetry": "A", "relative_intensity": 15, "raman_active": true, "kinetic_energy": "O 68%, Al 31%", "motion": "stretches Al–O"}, {"frequency_cm-1": 708, "symmetry": "A", "relative_intensity": 14, "raman_active": true, "kinetic_energy": "O 62%, Al 32%", "motion": "stretches Al–O"}, {"frequency_cm-1": 719, "symmetry": "A", "relative_intensity": 23, "raman_active": true, "kinetic_energy": "O 47%, N 40%"}, {"frequency_cm-1": 757, "symmetry": "A", "relative_intensity": 11, "raman_active": true, "kinetic_energy": "O 78%", "motion": "stretches Al–O"}, {"frequency_cm-1": 764, "symmetry": "A", "relative_intensity": 10, "raman_active": true, "kinetic_energy": "N 56%, O 27%, Al 16%", "motion": "stretches Al–N"}, {"frequency_cm-1": 774, "symmetry": "A", "relative_intensity": 31, "raman_active": true, "kinetic_energy": "O 72%, Al 24%", "motion": "stretches Al–O"}, {"frequency_cm-1": 784, "symmetry": "A", "relative_intensity": 9, "raman_active": true, "kinetic_energy": "O 77%, Al 20%", "motion": "stretches Al–O"}, {"frequency_cm-1": 794, "symmetry": "A", "relative_intensity": 27, "raman_active": true, "kinetic_energy": "O 73%, Al 27%", "motion": "stretches Al–O"}, {"frequency_cm-1": 796, "symmetry": "A", "relative_intensity": 43, "raman_active": true, "kinetic_energy": "O 78%, Al 21%", "motion": "stretches Al–O"}, {"frequency_cm-1": 806, "symmetry": "A", "relative_intensity": 14, "raman_active": true, "kinetic_energy": "O 81%, Al 18%", "motion": "stretches Al–O"}, {"frequency_cm-1": 851, "symmetry": "A", "relative_intensity": 5, "raman_active": true, "kinetic_energy": "O 77%, Al 19%", "motion": "stretches Al–O"}, {"frequency_cm-1": 873, "symmetry": "A", "relative_intensity": 15, "raman_active": true, "kinetic_energy": "O 70%, Al 23%", "motion": "stretches Al–O"}, {"frequency_cm-1": 935, "symmetry": "A", "relative_intensity": 18, "raman_active": true, "kinetic_energy": "N 69%, O 15%, Al 15%", "motion": "stretches Al–N"}]}, "ground_state": {"method": "r²SCAN", "program": "dft", "energy_above_hull_meV_per_atom": 53, "magnetic_order": "none"}, "notes_on_the_results": {"notes": ["The second strongest line, at 526 cm⁻¹, is 94% as strong as the strongest, so a small error could make them change places.", "The Born charges, as means over directions and each element's atoms, are 2.88 for Al, −1.96 for O and −2.23 for N. A line's dipole needn't follow from the mean Born charges, since their principal values run from −2.45 to −1.40 for O."]}, "run_times": {"this_property": ["r²SCAN DFPT Γ-point phonons, permittivity and Born charges with their ground state (27 atoms, 36 k-points, further k-points of its own for the field's response): 62 s on 16 vCPUs (AMD EPYC)."]}}